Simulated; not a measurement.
{"fragment": "H", "formula": "H", "covered_by": "CH3*, 9 in the cell, or 8.2 a nm²", "face": "Ir(211)", "about": "Part of a network of reactions for the thermal atomic layer deposition of Ir on itself. The slab was cut from the crystal at rev-vdW-DF2's lattice (a = 3.859 Å), and is 8.5 Å thick, with its lowest 50% of atoms held. It has (111) terraces three atoms wide, between (100) steps. In rev-vdW-DF2's tests of this slab with Cl, CO and an adatom, a finer k-mesh than the energies' moved an energy of adsorption by up to 0.008 eV (0.4%), a wider cell (where the site was the same) by 0.009 eV (0.5%), and more held layers by 0.02 eV (1.2%), where the percentages are of those energies' mean size.", "method": "Plane-wave PAW DFT in our DFT code. rev-vdW-DF2 made the structures and vibrations, from starts that learned potentials proposed, and r²SCAN+rVV10, optB88-vdW and RPBE are single points on those structures. optB88-vdW is close kin to rev-vdW-DF2, so their agreement shows little. RPBE has no dispersion, so it binds large fragments too weakly, to the slab and to each other. A star marks what is adsorbed. Energies are electronic, with no zero-point energy unless they say so. PET-MAD ran with D3 dispersion. The slab is Ir72, with its lowest 36 atoms held, in a cell of 1.09 nm² by 25 Å, with a dipole correction. Its k-mesh is 2×2 shifted for structures and 3×3 shifted for energies, which are extrapolated from a Gaussian smearing of 0.2 eV. Each energy had a search for lower electronic states. rev-vdW-DF2's also tested for a magnet, and the other methods have spin only where it found one. In a bond or a structure the slab's atoms are marked (s) and the layer's (l), and z is from the slab's highest atom under the layer alone. Atoms count as bonded within 1.22 times the sum of their covalent radii plus 0.1 Å, and hollows of different stacking aren't told apart. Wavenumbers are with the slab held still, so by the reduced mass the stretch of a bond to one of its atoms is too low, by up to about half where that atom is much the lighter. The layer is held still too, so the stretch of a heavy atom's bond to one of its light atoms can be several times too low. The layer's copies are spectators, and whatever the equation names is added to them. Every structure has that same count, which stay whole on the slab but are arranged anew, and its energy is taken against the layer alone, as its own search arranged it, which needn't be the lowest way. What is added can squeeze the spectators into the rest of a small cell, which can cost more than on a wide face at this coverage. Only a metal atom that is added, bare or in a complex, may bond to spectators, and not if one of its ligands is their like. Any other bond to one counts as another species, and so as another step. Whether such a layer would form, or last at a process's temperature, isn't tested here.", "the_layer_alone_in_rev-vdW-DF2": {"copies_by_their_bonds": {"C to 1 Ir": 9}}, "known_errors": ["Against 9 binding energies of H, O and small molecules on Ru, Rh and Ir, derived from measurements, the mean absolute error was 0.33 eV (29% of the mean size) in rev-vdW-DF2, 0.49 (43%) in r²SCAN+rVV10, 0.33 (29%) in optB88-vdW and 0.29 (25%) in RPBE. In rev-vdW-DF2, all of them were too strong. RPBE's error is mostly that of NH₃ and two alkanes, which it binds too weakly or not at all. In rev-vdW-DF2, 7 differences between them of over 0.2 eV (0.61 on average) were 25% off, and 100% had the right sign. So rev-vdW-DF2 missed our pass mark (0.2 eV and 25%, with differences under 50% off and 85% right in sign). Trends between faces are barely tested. No measured case had a halogen, a precursor or a large ligand, or was on Mo or a compound.", "That check is of clean faces. Among spectators only two values were checked, water's binding among O on Ru and CO's barrier to burning among O on Rh (with 0.44 of a layer, against the measured 0.5), and the mean absolute error was 0.18 eV (20% of the mean size) in rev-vdW-DF2, 0.33 (37%) in r²SCAN+rVV10, 0.18 (21%) in optB88-vdW and 0.27 (30%) in RPBE. These are too few for a pass.", "A lower arrangement may exist. A fragment that is no step's reactant has seldom had such a start.", "Of 161 random states and tops on covered faces, a search twice as long from another seed found one lower by over 0.1 eV for 29 (18%), by 1.12 eV at most, and only a higher one for 25. It found one for 1 of the 2 that had none.", "In 14 random cases with no spin in the narrower cells, VASP's r²SCAN+rVV10 gave the saddles' heights over their two ends within 0.008 eV of this program's on average (1.0% of their mean size), and 0.04 eV at worst."], "search": "The learned potential PET-MAD relaxed 68 starts, and then 32 changes to the lowest. Some were set aside, as a spectator rose out of contact with the slab (7 starts); a spectator broke up (5 starts). Another learned potential relaxed the lowest again. DFT relaxed 5 of the proposed structures.", "reaction": "0.5 H2(g) → H*", "its_energy_eV": {"covered": {"rev-vdW-DF2": -0.42, "r²SCAN+rVV10": -0.56, "optB88-vdW": -0.35, "RPBE": -0.21, "range": "0.35 eV, 91% of their mean size (0.21 eV without RPBE)", "signs": "agree"}, "clean": {"rev-vdW-DF2": -0.77, "r²SCAN+rVV10": -0.91, "optB88-vdW": -0.71, "RPBE": -0.65}}, "rise_from_the_clean_face_eV": {"rev-vdW-DF2": 0.35, "r²SCAN+rVV10": 0.35, "optB88-vdW": 0.37, "RPBE": 0.44, "range": "0.09 eV, 24% of their mean size (0.02 eV without RPBE)", "signs": "agree"}, "in_rev-vdW-DF2": {"bonded": "H to 2 Ir", "bonded_on_the_clean_face": "H to 2 Ir", "bonds_to_the_slab_Å": {"H1–Ir(s)": [1.76, 1.8]}, "bader_charge_e": -0.11, "work_function_eV": {"the_layer_alone": 4.86, "with_it": 4.87}, "wavenumbers_cm-1": "499 973 1469", "to_the_nearest_spectators_Å": ["H1–H(l) 2.27", "H1–C(l) 2.67", "H1–H(l) 2.74"], "structure_Å": "H1 0.00 0.00 0.19; Ir(s) 0.37 0.44 -1.47; Ir(s) -1.11 -1.40 -0.01; H(l) 1.60 -0.88 1.55; C(l) 0.60 2.34 1.31; H(l) -1.73 0.83 2.15"}, "run_times": ["a search for a fragment's layers with the learned potential PET-MAD (136 atoms): 8,563 s on 16 vCPUs (AMD EPYC).", "anneals by molecular dynamics, and relaxations with a learned potential, and not DFT (108 atoms): 134 s on one shared H100.", "relaxations with a learned potential, and not DFT, 2 runs (108 to 109 atoms): 1 to 2 s each on one shared H100.", "rev-vdW-DF2 relaxation of a slab in our DFT code, 10 runs (108 to 109 atoms): 109 to 249 s each on 16 vCPUs (AMD EPYC, Intel Xeon).", "rev-vdW-DF2 single point on a slab in our DFT code, with a search for lower electronic states, 4 runs (108 to 109 atoms): 40 to 683 s each on 16 vCPUs (AMD EPYC, Intel Xeon).", "a search for a fragment's poses with the learned potential PET-MAD (73 atoms): 38 s on 16 vCPUs (AMD EPYC).", "a search for a fragment's poses among spectators with the learned potential PET-MAD (109 atoms): 538 s on 16 vCPUs (AMD EPYC).", "r²SCAN+rVV10 single point on a slab in our DFT code, with a search for lower electronic states, 2 runs (108 to 109 atoms): 154 to 158 s each on 16 vCPUs (AMD EPYC).", "optB88-vdW single point on a slab in our DFT code, with a search for lower electronic states, 2 runs (108 to 109 atoms): 65 to 135 s each on 16 vCPUs (AMD EPYC, Intel Xeon).", "RPBE single point on a slab in our DFT code, with a search for lower electronic states, 2 runs (108 to 109 atoms): 39 to 44 s each on 16 vCPUs (AMD EPYC).", "rev-vdW-DF2 force constants of an adsorbate by finite differences in our DFT code (109 atoms): 372 s on 16 vCPUs (Intel Xeon)."]}